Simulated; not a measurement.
{"what": "Modifying a surface, as before an etch: added O, on bare Pd(111)", "coverage": "6 O atoms in the cell, which is 7.6 per nm², or 1/2 for each (1×1) cell of the unreconstructed face", "series": "The coverage changes, through 1, 3, 4, 6, 9, 12 and 18 in the cell.", "method": "Plane-wave PAW DFT in our DFT code, with a smooth cutoff centred on 570 eV, a shifted 4×4 mesh, a dipole correction, and Gaussian smearing of 0.2 eV, extrapolated to zero. Slabs and gases were relaxed in r²SCAN+rVV10. RPBE and rev-vdW-DF2 are single points on the r²SCAN+rVV10 structures and lattice, and of those only rev-vdW-DF2 has dispersion. The cell keeps the untreated lattice, so a modified layer can be strained. Energies have no zero-point, thermal or spin–orbit terms, and none is a barrier. Each slab's energy had a search for lower electronic states, spin-polarised ones included. Each gas is the lowest of a few shapes, in each functional's own lowest spin, which needn't be the measured ground state.", "starting_surface": "Pd₆₀, over 78.6 Å². The slab was cut from the bulk crystal, with 5 atomic layers. The lowest 2 are held at the bulk's places.", "search": "Basin hopping with short anneals, on the learned potentials PET-MAD-XS and PET-MAD-S (1.6), which have no spin, tried 11,285 structures, with the added atoms on the surface, in its bonds and beneath it. From the lowest, 200 more were tried on another learned potential. The lowest structures on like materials and with other added elements were also tried here, first on a learned potential. The surface's own atoms could move, but none was added or lost. A structure didn't count if a molecule had come off, if two like added atoms had bonded, if one lay among the held atoms, or if it stood over 6 Å above the starting top. DFT calculated 19 of them and relaxed 10, with PET-MAD-S choosing the optimiser's steps. The lowest in this cell needn't be the real surface's form, nor one that it can reach.", "known_errors": "This kind's check against measurements passed for structures, and missed for energies and levels. In r²SCAN+rVV10, 25 bond lengths of adatoms on metals, Si and Ge were off by a mean 1.3% (0.03 Å), and the commonest site was right in all 30 layers, though for I on Ni(100) the lowest structure was a rebuilt one, and not the measured overlayer. It overbound H, O, Cl and I on metals by a mean 12% of the bond to the free atom (0.41 eV in 14 cases, against a mark of 8%), and by 28% in the four with a halogen. On those 14, rev-vdW-DF2 erred by 12% and RPBE by 5%. They take the lowest calculated coverage, which can be below the measured one. In r²SCAN+rVV10, eight changes of a work function, ionisation energy or electron affinity were off by a mean 38% (0.51 eV, against a mark of 25%), and 11 of 12 measured signs were right. The largest error was 87% (2.6 eV), for O on diamond, where the search found a rebuilt layer that the real surface needn't have. Against nine measured enthalpies of reactions among main-group gases, the bare electronic energies were off by a mean 2% (0.16 eV) in r²SCAN+rVV10, 8% in RPBE, 5% in rev-vdW-DF2 and 2% in HSE06. Against four of tungsten's fluorides, which also lack spin–orbit coupling, r²SCAN+rVV10 overbound by a mean 7% (0.9 eV). Removal energies haven't been checked against measurements, and aren't etch rates. They can jump by several eV between coverages, with how well the hole heals. Of about 1,600 whose remaining atoms another calculation also reached, a fifth were over 10% lower with the rest in its lowest known form. RPBE's removal energies can be far below the others'. In one test each on Si, TiN and HfO₂, relaxing the slabs in RPBE at its own volume raised them by 1, 5 and 19% (up to 0.65 eV), which closed under a fifth of that difference. A second search, twice as hard and from another seed, ended over 0.05 eV a cell above or below the first in 3 of 78 plain overlayers, and in 33 of 76 rebuilt layers. Those 33 differed by a median 3% of the mean reaction energy (0.04 eV), and four by over 10%. On the same structures and one k-point, VASP differed from our DFT code by a mean 0.7% in both 173 reaction energies (0.01 eV) and 100 removal energies (0.03 eV). Lower structures can still have been missed. A rebuilt layer's shift of levels depends on the structure that its search ended in, which all the methods share. In 76 such layers a second search moved it by a mean 22% (0.24 eV) in r²SCAN+rVV10, and by up to 2 eV, with a change of sign. It moved 78 plain overlayers' shifts by a mean 4%, and seven of those by 0.05 to 0.5 eV.", "doubts": ["Some of these results are doubtful; see the notes after them."], "lowest_structure_in_r²SCAN+rVV10": "Back bonds broken in the cell: 6. Added atoms that lie beneath a neighbour: 2. A structure with no broken back bond, and no added atom beneath a neighbour, is within 0.01 eV for each added atom, which is too near to rank.", "reaction_energies_eV (negative is downhill)": [{"reaction": "1/2 O₂(g) → O(surface)", "mean_from_the_starting_surface": {"r²SCAN+rVV10": -1.11, "RPBE": -0.54, "rev-vdW-DF2": -1.07}, "methods_on_its_sign": "they agree", "mean_from_4_to_6_in_the_cell": {"r²SCAN+rVV10": -0.7, "RPBE": -0.13, "rev-vdW-DF2": -0.62}}, {"reaction": "O(g) → O(surface)", "mean_from_the_starting_surface": {"r²SCAN+rVV10": -3.95, "RPBE": -3.43, "rev-vdW-DF2": -4.15}, "methods_on_its_sign": "they agree"}, {"reaction": "H₂O(g) → O(surface) + H₂(g)", "mean_from_the_starting_surface": {"r²SCAN+rVV10": 1.37, "RPBE": 1.82, "rev-vdW-DF2": 1.36}, "methods_on_its_sign": "they agree"}], "taking_off_an_atom": {"about": "The energy to take one atom of the surface into the gas, alone or with ligands from within 5 Å. PET-MAD-S ranked up to 12 unlike atoms that have enough within that reach, mostly with only their own and the nearest others, and DFT relaxed what the easiest of those left behind. That had no further search, so each value is an upper bound on its reaction's energy in this cell. A lone atom was taken from a modified site. Bonds and moves are net changes, since a like atom can drop into the hole. Only these products were tried.", "from_this_surface": [{"leaves_as": "Pd(g)", "its_unpaired_electrons_in_r²SCAN+rVV10": 0, "energy_eV": {"r²SCAN+rVV10": 5.0, "RPBE": 3.25, "rev-vdW-DF2": 4.42}, "methods_on_the_sign": "they agree", "bonds_cut": {"Pd–Pd": 6, "Pd–O": 2}, "atoms_tried": 9, "largest_move_of_the_rest_Å": 0.46, "doubts": ["Some of these results are doubtful; see the notes after them."], "notes_on_the_results": {"doubts": ["It's magnetic in r²SCAN+rVV10 (16.9 μB over all atoms) but hardly or not at all in RPBE, so that may be r²SCAN's known excess of magnetism.", "In r²SCAN+rVV10 the program warned of: unconfirmed state.", "In RPBE the program warned of: unconfirmed state.", "In rev-vdW-DF2 the program warned of: unconfirmed state."]}}, {"leaves_as": "PdO(g)", "its_unpaired_electrons_in_r²SCAN+rVV10": 2, "energy_eV": {"r²SCAN+rVV10": 5.34, "RPBE": 3.31, "rev-vdW-DF2": 4.73}, "methods_on_the_sign": "they agree", "bonds_cut": {"Pd–Pd": 9, "Pd–O": 4}, "net_bonds_gained_by_the_rest": {"Pd–Pd": 4}, "its_ligands": "It had none of its 1 ligand, and took 1 from other atoms.", "atoms_tried": 11, "largest_move_of_the_rest_Å": 0.57, "doubts": ["Some of these results are doubtful; see the notes after them."], "notes_on_the_results": {"doubts": ["It's magnetic in r²SCAN+rVV10 (16.3 μB over all atoms) but hardly or not at all in RPBE, so that may be r²SCAN's known excess of magnetism.", "In r²SCAN+rVV10 the program warned of: unconfirmed state.", "In RPBE the program warned of: unconfirmed state.", "In rev-vdW-DF2 the program warned of: unconfirmed state."]}}], "from_the_starting_surface": [{"leaves_as": "Pd(g)", "its_unpaired_electrons_in_r²SCAN+rVV10": 0, "energy_eV": {"r²SCAN+rVV10": 5.48, "RPBE": 3.9, "rev-vdW-DF2": 4.99}, "methods_on_the_sign": "they agree", "bonds_cut": {"Pd–Pd": 9}, "atoms_tried": 1, "largest_move_of_the_rest_Å": 0.06, "doubts": ["Some of these results are doubtful; see the notes after them."], "notes_on_the_results": {"doubts": ["It's magnetic in r²SCAN+rVV10 (23.8 μB over all atoms) but hardly or not at all in RPBE, so that may be r²SCAN's known excess of magnetism.", "In r²SCAN+rVV10 the program warned of: unconfirmed state.", "In RPBE the program warned of: unconfirmed state.", "In rev-vdW-DF2 the program warned of: unconfirmed state."]}}]}, "the_modified_layer": {"about": "All in r²SCAN+rVV10, as means over each group. For the surface's own atoms, two numbers are the values before and after the modification. Bonds are judged by distance. A back bond joins two of the starting surface's atoms, other than H and terminal groups, and counts as broken once it's 25% longer or another atom has gone into it. ICOHP (more negative for a stronger covalent bond, and not a bond energy) and the bond order ICOBI come from our DFT code's own, still provisional projection, and compare only between bonds of the same elements. Bader's charges are left out where their basins are in doubt. Löwdin's depend on the projection, and show only trends.", "added_atoms": [{"atoms": "4 O, bonded to 3 Pd", "height_over_those_Å": 1.12, "Bader_charge_e": -0.75, "Löwdin_charge_e": -0.64, "O–Pd": {"length_Å": 1.97, "range_Å": [1.92, 2.06], "ICOHP_eV": -3.21, "ICOBI": 0.44}}, {"atoms": "2 O, bonded to 4 Pd, with at least one of those over 0.6 Å above it", "height_over_those_Å": -0.23, "Bader_charge_e": -0.87, "Löwdin_charge_e": -0.69, "O–Pd": {"length_Å": 1.949, "range_Å": [1.92, 1.98], "ICOHP_eV": -3.01, "ICOBI": 0.35}}], "lowest_and_highest_added_atom_over_the_starting_top_Å": [-0.47, 1.52], "mean_distance_to_the_nearest_like_added_atom_Å": {"O": 3.15}, "the_surface's_atoms": [{"atoms": "6 Pd, bonded to 1 O of the added atoms", "rise_Å": -0.02, "Bader_charge_e": [-0.01, 0.25], "change_of_Löwdin_charge_e": 0.24, "size_of_the_Hirshfeld_moment_μB": [0.38, 0.08], "back_bonds_an_atom": {"before": 10.0, "kept": 9.0, "broken": 1.0}, "kept_back_bonds": {"to": "Pd", "length_Å": [2.752, 2.733], "ICOHP_eV": [-0.9, -0.87], "ICOBI": [0.161, 0.152]}}, {"atoms": "4 Pd, bonded to 2 O of the added atoms", "rise_Å": 0.5, "Bader_charge_e": [-0.04, 0.49], "change_of_Löwdin_charge_e": 0.43, "size_of_the_Hirshfeld_moment_μB": [0.35, 0], "back_bonds_an_atom": {"before": 9.0, "kept": 8.0, "broken": 1.0}, "kept_back_bonds": {"to": "Pd", "length_Å": [2.753, 2.868], "ICOHP_eV": [-0.92, -0.56], "ICOBI": [0.173, 0.118]}}, {"atoms": "2 Pd, bonded to 3 O of the added atoms", "rise_Å": 0.6, "Bader_charge_e": [-0.04, 0.71], "change_of_Löwdin_charge_e": 0.65, "size_of_the_Hirshfeld_moment_μB": [0.35, 0.01], "back_bonds_an_atom": {"before": 9.0, "kept": 8.0, "broken": 1.0}, "kept_back_bonds": {"to": "Pd", "length_Å": [2.753, 2.92], "ICOHP_eV": [-0.92, -0.46], "ICOBI": [0.173, 0.1]}}], "broken_back_bonds_in_the_cell": 6, "the_cell's_net_and_summed_absolute_moments_μB": {"before": [24.22, 24.2], "after": [16.42, 16.4], "note": "9.3 of that last sum lies on the held atoms at the slab's back, and not in the modified layer."}}, "levels_eV": {"work_function_before_and_after": {"r²SCAN+rVV10": [5.26, 6.11], "RPBE": [5.03, 5.75], "rev-vdW-DF2": [5.5, 6.19]}, "its_change": {"r²SCAN+rVV10": 0.85, "RPBE": 0.72, "rev-vdW-DF2": 0.69}}, "other_structures": {"others_that_r²SCAN+rVV10_relaxed_to_within_0.01_to_0.2_eV_a_cell": 9, "some_with_other_sites_or_bonds (which needn't be the next lowest)": [{"r²SCAN+rVV10_energy_above_this_one_eV_a_cell": 0.03, "added_atoms": "6 O bonded to 3 Pd, in an fcc hollow. Broken bonds of the surface's own: 0."}]}, "structure": {"about": "Relaxed in r²SCAN+rVV10, in Cartesian Å, and without its 36 deepest atoms.", "cell": [[9.529, 0.0, 0.0], [-4.765, 8.253, 0.0], [0.0, 0.0, 28.0]], "added": ["O 9.30 0.33 12.50", "O -0.07 5.20 12.50", "O 5.09 2.78 12.49", "O -2.61 6.70 12.43", "O 3.18 0.01 10.60", "O 3.21 5.52 10.51"], "others": ["Pd -0.75 6.76 11.58", "Pd 1.47 0.19 11.57", "Pd 4.12 1.43 11.50", "Pd 4.11 4.12 11.49", "Pd 3.91 7.04 11.47", "Pd 1.54 5.40 11.46", "Pd 6.43 2.75 11.02", "Pd 1.56 8.21 11.02", "Pd -0.82 4.08 11.01", "Pd 6.30 5.52 11.00", "Pd 1.65 2.76 11.00", "Pd -0.83 1.47 11.00", "Pd 0.77 6.85 8.82", "Pd -1.59 2.76 8.81", "Pd 3.22 2.75 8.81", "Pd 5.56 4.16 8.80", "Pd 5.55 1.37 8.78", "Pd -3.99 6.91 8.78", "Pd 0.82 1.38 8.78", "Pd 3.16 8.24 8.77", "Pd 0.82 4.13 8.77", "Pd -1.59 5.52 8.76", "Pd -1.59 8.25 8.63", "Pd 3.18 5.51 8.56"]}, "notes_on_the_results": {"doubts": ["It's magnetic in r²SCAN+rVV10 (16.4 μB over all atoms) but hardly or not at all in RPBE, so that may be r²SCAN's known excess of magnetism.", "In r²SCAN+rVV10 the program warned of: unconfirmed state.", "In RPBE the program warned of: unconfirmed state.", "In rev-vdW-DF2 the program warned of: unconfirmed state.", "Of the starting surface: It's magnetic in r²SCAN+rVV10 (24.2 μB over all atoms) but hardly or not at all in RPBE, so that may be r²SCAN's known excess of magnetism."]}, "run_times": ["r²SCAN+rVV10 relaxation of the starting surface in our DFT code, with other functionals' single points (60 atoms): 1,795 s on 16 vCPUs (AMD EPYC).", "r²SCAN+rVV10 relaxations of a gas in our DFT code, with other functionals' single points, 6 runs (1 to 3 atoms): 29 to 807 s each on 8 vCPUs (AMD EPYC).", "relaxations with the treatment undone, on the learned potential PET-MAD-S (1.6): 27 s on 32 vCPUs (Intel Xeon).", "r²SCAN+rVV10 relaxations of the surfaces that products leave behind, in our DFT code, with other functionals' single points, 2 runs (59 to 64 atoms): 1,076 to 4,810 s each on 32 vCPUs (AMD EPYC, Intel Xeon).", "basin hopping on the learned potentials PET-MAD-XS and PET-MAD-S (1.6), 2 runs (66 atoms): 1,067 to 1,118 s each on 16 vCPUs (AMD EPYC).", "random changes to structures, with no calculation: 6 s on 4 vCPUs (AMD EPYC).", "relaxations with a learned potential, and not DFT, 3 runs (66 atoms): 1 to 14 s each on one shared H100.", "r²SCAN+rVV10 relaxations of a coverage's candidates in our DFT code, with other functionals' single points (66 atoms): 7,258 s on 32 vCPUs (Intel Xeon)."]}